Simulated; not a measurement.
{"formula": "K2URuO6", "space_group": "Fm-3m", "property": "optical response and colour of a metal", "method": {"name": "r²SCAN", "program": "dft", "known_error": "In our tests on 21 metals, its reflectance near 633 nm missed the measured one by 4 percentage points in the median, but by 19 to 28 in copper, TiN and AuAl₂, and in an earlier test by 38 in VN."}, "notes": ["The spectrum is that of independent particles, without local fields or spin–orbit coupling. The free electrons' damping isn't calculated, but taken as 0.1 eV. The transitions between bands are smeared by 0.1 eV, and their lifetimes, which would smooth peaks and dips, are left out.", "A reflectance is a flat surface's at normal incidence, and the colour is that of its mirror reflection in daylight. They and ε are means over polarisations. The film is free-standing and has that mean ε, and the sunlight is AM1.5G. The sphere is far smaller than the wavelength, and a value for a range is a mean over photon energy. The dip is the lowest clear local minimum from 390 to 750 nm, and its place is only rough.", "These are the figures of the magnetic order that is given, and can change much with that order. The plasma energy and colour can be far off if the moments are false. Correlation, which makes the electrons of a narrow f band heavier, is left out, so the real plasma energies are probably lower. Its magnetic order, with its orbitals, has less symmetry than the structure, and so adds to any difference between polarisations. Domains, or warmth, would average that part out. r²SCAN misplaces the f levels of uranium, so the transitions from or to them are unreliable.", "The remaining notes are on the crystal's structure and ground state.", "Without a U, r²SCAN can turn an insulating oxide or halide with moments into a metal.", "The magnetic orders were compared without spin–orbit coupling, which is strong on Ru, and can change which is lowest.", "r²SCAN can give a metal moments that are too large, or that the real one lacks, and can choose the wrong order."], "caution": "Some of these results are doubtful; see the notes after them.", "values": {"unscreened_plasma_energy_of_free_electrons_eV": null, "lowest_plasmon_eV": null, "interband_onset_eV": null, "reflectance_percent": {"450 nm": 25, "550 nm": 23, "633 nm": 18, "650 nm": 21}, "permittivity_at_633_nm": {"ε1": 3.8, "ε2": 2.6}, "dip_in_reflectance": {"wavelength_nm": 610, "reflectance_percent": 17}, "interband_ε2": {"0.5 eV": 0.05, "0.75 eV": 0.3, "1 eV": 0.38, "1.25 eV": 2.0, "1.5 eV": 9.6, "2 eV": 2.0, "3 eV": 3.2, "5 eV": 2.8}, "colour_CIELAB": {"L*": 55, "a*": -10, "b*": -5, "C*": 11}, "sunlight_absorbed_by_an_opaque_piece_percent": 74, "daylight_through_a_10_nm_film_percent": 68, "width_of_hyperbolic_range_eV": null, "absorption_of_a_small_sphere_in_water_um2_per_um3": {"400 to 700 nm": 11, "700 to 1350 nm": 4.5}, "mean_interband_ε2_from_800_to_2500_nm": 2.1}, "structure": {"cell": {"a": 8.151}, "sites": [["K", "8c", 0.25, 0.25, 0.25], ["U", "4a", 0, 0, 0], ["Ru", "4b", 0.5, 0.5, 0.5], ["O", "24e", 0.2562, 0, 0]], "relaxed_in": "r²SCAN", "starting_structure": "a calculated one from the Alexandria database"}, "ground_state": {"method": "r²SCAN", "program": "dft", "energy_above_hull_meV_per_atom": 21, "magnetic_order": "antiferromagnetic"}, "notes_on_the_results": {"notes": ["In this method it is a semimetal, whose few free carriers depend on how the Fermi level is smeared. Their plasma energy comes out about 1.4 eV (1.5 along a, 1.5 along b and 1.2 along c), which is too rough to count as a value, and the plasmon gets none either.", "Up to 8 eV, the mean ε₂ of the transitions between bands has 5 peaks, of which the lowest in energy and the most prominent are 9.7 at 1.6 eV, 6.9 at 2.6 eV, 6.4 at 3.7 eV and 5.5 at 5.5 eV. It is already over 1 at 0.3 eV, the lowest energy that is looked at, so no onset is given. But it falls under 1 higher up. Counting only energies below 5 eV, it stays there longest from 0.36 eV, and that stretch ends at 1.10 eV.", "Between 0.5 and 5 eV, a small sphere of it in water absorbs with its most prominent peak at 4.52 eV, where its cross-section for each volume is 53 μm² per μm³ and ε is 0.84 + 4.7i for the polarisation that absorbs most. The sphere's plasmon needs ε₁ near −3.5 and a small ε₂.", "From 6.41 eV to 6.75 eV, ε₁ is negative for one polarisation and positive for another, and that is the widest of several such stretches. But to count as hyperbolic it has to be larger in size than ε₂ in both, and no such range is 0.05 eV wide. Within that stretch it comes nearest at 6.50 eV, where ε is −0.79 + 4.2i along c and 0.70 + 3.9i along b.", "The order of its spins splits polarisations that the structure makes alike, so its contrast between polarisations and any hyperbolic range may owe something to that order, and aren't given as values.", "The remaining notes are on the crystal's structure and ground state.", "The Ru ions lie on a symmetry axis and, by a rough count from the net moment, may have their d level partly filled. Uniform strains that split it led to no clearly lower state, but no run started from a Jahn–Teller distortion that alternates from ion to ion. So r²SCAN could have missed a gap that needs such a distortion, or an order of the orbitals or charges.", "In its magnetic order, a distortion shifts atoms by up to 0.05 Å, which is averaged out in the structure that is given."]}, "run_times": {"this_property": ["r²SCAN single point with independent-particle optics (20 atoms, 360 k-points, 119 empty bands, k·p interpolation between the k-points, spin-polarised): 96 min on 16 vCPUs (Intel Xeon)."]}}